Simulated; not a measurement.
{"formula": "HgIn2ThI6", "space_group": "R3", "property": "orbital make-up of the electronic states", "method": {"name": "r²SCAN+rVV10, with Löwdin's projections of the states", "program": "our DFT code", "known_error": "In our tests on 61 crystals, our DFT code and VASP agreed within 0.05 eV on a centre and 1 point on a share nine times in ten, but another choice of orbitals often changes a share by 10 to 60% of itself, and typically moves a centre by 0.1 eV, or by 0.3 for an early metal's d and 0.7 for a metal's p."}, "notes": ["Our DFT code projects the states on free atoms' orbitals, made orthogonal by Löwdin's method, and our own script averages over energy, so counts and shares are approximate.", "A shell's centre is the mean energy of the middle 80% of its filled states, over all its element's atoms, and its marks are the means around their 10% and 90% points. Its count includes its share of the bonds, so a formally empty shell has one too.", "Energies are from the valence-band top, and states are counted down to −12 eV, or −17 for Hg 5d, In 5s, In 5p, Th 6d and I 5p. A shell may have gaps between its marks, so its centre is a mean and needn't be a level. Weight in a distant band can pull a mark far out, and the centre too.", "The shares of the highest filled and the lowest empty state are means over any states that are degenerate with them. Those within 0.3 eV can differ, since a flatter band nearby can outweigh that state.", "In reality the 5f states of Th are much changed by spin–orbit coupling and by correlation, which are left out, so their figures are only a rough guide.", "The rest of the states lies in shells that aren't named, such as most elements' outer s, or in no orbital, as between the atoms. Most metals' empty p shells aren't projected on, so their neighbours' counts and shares take in part of that weight.", "The d shell of Th is wide enough to take in part of the neighbours' states, so its weight in the filled states can be too high.", "The f shell of Th is empty in the free atom, so its count is mixed in from other states, and its weight in the filled states depends much on the projection.", "r²SCAN puts the empty f levels of Th too low, so their share of the lowest empty states can be too high.", "The remaining notes are on the crystal's structure and ground state.", "The gap of a halide in r²SCAN+rVV10 is typically 25 to 35% too narrow, by our tests."], "values": {"filled_shells": {"Hg 5d": {"electrons_per_atom": 10.0, "centre_eV": -5.14, "lower_mark_eV": -5.3, "upper_mark_eV": -5.0}, "In 5s": {"electrons_per_atom": 1.9, "centre_eV": -3.03, "lower_mark_eV": -5.1, "upper_mark_eV": -0.5}, "In 5p": {"electrons_per_atom": 1.0, "centre_eV": null, "lower_mark_eV": null, "upper_mark_eV": -1.8}, "Th 6d": {"electrons_per_atom": 2.3, "centre_eV": null, "lower_mark_eV": null, "upper_mark_eV": -1.7}, "Th 5f": {"electrons_per_atom": 0.6, "centre_eV": -1.87, "lower_mark_eV": -2.7, "upper_mark_eV": -0.8}, "I 5p": {"electrons_per_atom": 5.2, "centre_eV": -2.38, "lower_mark_eV": -3.7, "upper_mark_eV": -1.3}}, "shares_within_0.3_eV_of_the_valence_band_top_percent": {"I 5p": 42, "In 5s": 42, "Th 6d": 5, "Th 5f": 2, "In 5p": 2, "the rest": 7}, "shares_within_0.3_eV_of_the_conduction_band_bottom_percent": {"Th 5f": 64, "Th 6d": 14, "In 5p": 13, "I 5p": 4, "the rest": 5}, "shares_of_the_highest_filled_state_percent": {"In 5s": 43, "I 5p": 43, "Th 6d": 6, "Th 5f": 3, "the rest": 4}, "shares_of_the_lowest_empty_state_percent": {"Th 5f": 34, "Th 6d": 30, "In 5p": 23, "I 5p": 6, "the rest": 8}}, "structure": {"cell": {"a": 8.275, "c": 23.707}, "sites": [["Hg", "3a", 0, 0, 0], ["In", "3a", 0, 0, 0.1409], ["In", "3a", 0, 0, 0.6713], ["Th", "3a", 0, 0, 0.4999], ["I", "9b", 0.0118, 0.3938, 0.0909], ["I", "9b", 0.051, 0.7167, 0.2383]], "relaxed_in": "r²SCAN+rVV10", "starting_structure": "a calculated one from the Alexandria database"}, "ground_state": {"method": "r²SCAN+rVV10", "program": "our DFT code", "energy_above_hull_meV_per_atom": 91, "magnetic_order": "none"}, "notes_on_the_results": {"notes": ["Part of In 5p lies far down, among the s bands, which pull its lower mark down to −12.5 eV, and can pull its centre too, which comes out at −4.10 eV, so neither is given as a value.", "Part of Th 6d lies far down, among the s bands, which pull its lower mark down to −11.5 eV, and can pull its centre too, which comes out at −3.77 eV, so neither is given as a value.", "These states are calculated without spin–orbit coupling, which would split Hg 5d, I 5p, In 5p, Th 5f and Th 6d."]}, "run_times": {"this_property": ["Our DFT code, r²SCAN+rVV10 single point with density of states (10 atoms, 4×4×4 k-mesh, 8×8×8 k-mesh for the density of states): 72 s on 16 vCPUs (Intel Xeon)."]}}